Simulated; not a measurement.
{"formula": "SiTe2", "space_group": "I-42d", "property": "piezoelectric response", "method": {"name": "r²SCAN+rVV10, from the Berry phases and stresses of strained cells, the Born charges and the vibrations at Γ, at 0 K, with the response to a field in r²SCAN", "program": "dft", "known_error": "In our tests of r²SCAN on three crystals like wurtzite, d₃₃ was 2 to 20% from the measured one, and a soft crystal's coefficients, or those whose electrons' and atoms' parts largely cancel, can be much further off."}, "notes": ["The coefficients are the independent ones of one domain, in Voigt's notation, with x along a and y in the plane of a and b. e is for a held strain, and d for a free crystal.", "The values leave out spin–orbit coupling.", "The remaining notes are on the crystal's structure and ground state.", "Without spin–orbit coupling, a narrow gap in r²SCAN+rVV10 of a compound of Sb, Te, Hg or Tl can be too wide as well as too narrow.", "With spin–orbit coupling a gap in r²SCAN+rVV10 is usually too narrow, so it needn't be nearer the real one than the gap without."], "caution": "Some of these results are doubtful; see the notes after them.", "structure": {"cell": {"a": 6.337, "c": 9.912}, "sites": [["Si", "4a", 0, 0, 0], ["Te", "8d", 0.2403, 0.25, 0.125]], "relaxed_in": "r²SCAN+rVV10", "starting_structure": "a calculated one from the Open Quantum Materials Database"}, "values": {"largest_longitudinal_e_C_per_m2": 0.02, "largest_longitudinal_d_pC_per_N": 1.7, "largest_shear_d_pC_per_N": 10.9, "size_of_hydrostatic_d_pC_per_N": 0.0, "largest_longitudinal_g_mV_m_per_N": 19.2, "largest_thickness_coupling_k2_percent": 0.0, "largest_shear_thickness_coupling_k2_percent": 0.3, "largest_clamped_film_e31f_C_per_m2": 0.1, "largest_harvesting_figure_GPa": 0.1, "e_C_per_m2": {"e14": -0.02, "e36": 0.09}, "d_pC_per_N": {"d14": -1.0, "d36": 10.9}, "elastic_constants_GPa": {"C11": 40.0, "C12": -0.6, "C13": 20.6, "C33": 30.6, "C44": 24.0, "C66": 8.5}}, "ground_state": {"method": "r²SCAN+rVV10", "program": "dft", "energy_above_hull_meV_per_atom": 3, "magnetic_order": "none"}, "notes_on_the_results": {"notes": ["The longitudinal e is largest in size along (x, y, z) = (0.58, 0.58, 0.58), at +0.02 C/m². Of that, −0.26 comes from the electrons with the atoms held, and +0.28 from the atoms' shifts, to which the vibration at 290 cm⁻¹ (80% Si and 20% Te, by kinetic energy) gives +0.22.", "A plate's most nearly longitudinal thickness vibration has a coupling k² of under 0.1%, however the plate is cut. A shear thickness vibration's k² is up to 0.3%, with the normal along (x, y, z) = (0.52, 0.52, 0.68). Its motion is along (x, y, z) = (−0.50, −0.50, 0.70), with an e of 0.03 C/m² in size and a stiffness at zero field of 4.4 GPa. The static permittivity along that normal is 10.0.", "In a film that its substrate holds in the plane, the transverse coefficient e₃₁,f, which is the charge on its faces for a stretch in the plane, is up to 0.10 C/m² in size, with the film's normal along (x, y, z) = (0.34, 0.34, 0.88). With that normal, e₃₁,f is +0.10 C/m² for a stretch along (x, y, z) = (0.62, 0.62, −0.48), against −0.06 for one across that. Of the +0.10, −0.24 comes from the electrons with the atoms held, and +0.34 from the atoms' shifts, to which the vibration at 290 cm⁻¹ (80% Si and 20% Te, by kinetic energy) gives +0.60. The harvesting figure e₃₁,f²/ε is up to 0.1 GPa, with the normal along (x, y, z) = (0.34, 0.34, 0.88), where the film's relative permittivity is 9.9.", "In size, the largest longitudinal d is 1.7 pC/N, along (x, y, z) = (0.58, 0.58, 0.58). The largest voltage coefficient g of a plate with electrodes on its faces, which is d over the free crystal's permittivity, both along its normal, is 19.2 mV m/N, along (x, y, z) = (0.58, 0.58, 0.58). The largest shear coefficient of any cut is 10.9 pC/N in size, with the field along c, and the shear in the plane normal to the field. The crystal isn't polar, so an equal pressure on all sides gives no polarisation.", "No total e here reaches 0.1 C/m², and two programs' values can differ by 0.02 C/m², so e and the figures that follow from it are rough."]}, "run_times": {"this_property": ["r²SCAN+rVV10 finite-difference Γ-point phonons with their ground state (6 atoms, 75 k-points): 21 s on 16 vCPUs (AMD EPYC).", "r²SCAN DFPT permittivity and Born charges with their ground state (6 atoms, 75 k-points, further k-points of its own for the field's response): 46 s on 4 vCPUs (AMD EPYC).", "r²SCAN+rVV10 single point with Berry-phase polarisation, 5 runs (6 atoms, 6×6×6 k-mesh): 41 to 66 s each on 4 vCPUs (AMD EPYC), summing to 4.4 min.", "Together these used 26 vCPU-minutes."]}}